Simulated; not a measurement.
{"formula": "SrAg2SiSe2S2", "space_group": "C2", "property": "effective masses", "method": {"name": "r²SCAN without spin–orbit coupling or phonons, as the bare bands' conductivity masses, averaged over each edge's carriers at 300 K", "program": "The DFT code and BoltzTraP2 26.3.1", "known_error": "In our tests against HSE06 with spin–orbit coupling, r²SCAN's mean masses were 8% off for the electrons of 12 semiconductors and 13% off for the holes of nine, which were mostly too light."}, "notes": ["A carrier's mass is the harmonic mean over directions.", "The distance to the next band is the least at one k-point, among the states within 0.1 eV of the edge.", "Coordinates of k are in the reciprocal axes of the conventional cell.", "The remaining notes are on the crystal's structure and ground state.", "r²SCAN puts Cu's and Ag's filled d levels too high, so such a compound's gap is typically 0.6 to 1.1 eV too narrow, and can close."], "structure": {"cell": {"a": 9.735, "b": 7.783, "c": 6.903, "beta": 133.85}, "sites": [["Ag", "2a", 0, 0, 0], ["Ag", "2a", 0, 0.3884, 0], ["Sr", "2b", 0, 0.6792, 0.5], ["Si", "2b", 0, 0.166, 0.5], ["Se", "4c", 0.1918, 0.3345, 0.8758], ["S", "4c", 0.1792, 0.0143, 0.4949]], "relaxed_in": "r²SCAN", "starting_structure": "a calculated one from the Open Quantum Materials Database"}, "values": {"electron_mass_mₑ": 0.26, "electron_masses_by_direction_mₑ": {"along c": 0.18, "normal to the bc plane": 0.28, "along b": 0.42}, "electron_density_of_states_mass_mₑ": 0.27, "effective_density_of_conduction_states_at_300_K_per_cm3": 3.5e+18, "conduction_bottom_at": "Γ", "distance_to_the_next_conduction_band_eV": 1.4, "hole_mass_mₑ": 0.41, "hole_masses_by_direction_mₑ": {"at 20° from c": 0.3, "at 20° from the normal to the bc plane": 0.39, "along b": 0.73}, "hole_density_of_states_mass_mₑ": 0.43, "effective_density_of_valence_states_at_300_K_per_cm3": 7.1e+18, "valence_top_at": "zone-boundary point k = (0, 1, 0)", "distance_to_the_next_valence_band_eV": 1.53}, "ground_state": {"method": "r²SCAN", "program": "dft", "energy_above_hull_meV_per_atom": 22, "magnetic_order": "none"}, "run_times": {"this_property": ["r²SCAN single point with band energies (8 atoms, 5×5×5 k-mesh, bands at 88 k-points): 31 s on 4 vCPUs (AMD EPYC).", "r²SCAN single point with band energies, 4 runs (8 atoms, 5×5×5 k-mesh): from 13 s to 16 s (both of those: bands at 320 k-points) on 16 vCPUs (AMD EPYC), summing to 59 s.", "BoltzTraP2, band interpolation and Boltzmann transport (8 atoms, 2 bands, 448 irreducible k-points): 5 s on 4 vCPUs (Intel Xeon).", "Together these used 18 vCPU-minutes."]}}